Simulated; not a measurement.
{"formula": "Ca6N3HBr2", "space_group": "P-3m1", "property": "orbital make-up of the electronic states", "method": {"name": "r²SCAN, with Löwdin's projections of the states", "program": "our DFT code", "known_error": "In our tests on 61 crystals, our DFT code and VASP agreed within 0.05 eV on a centre and 1 point on a share nine times in ten, but another choice of orbitals often changes a share by 10 to 60% of itself, and typically moves a centre by 0.1 eV, or by 0.3 for an early metal's d and 0.7 for a metal's p."}, "notes": ["Our DFT code projects the states on free atoms' orbitals, made orthogonal by Löwdin's method, and our own script averages over energy, so counts and shares are approximate.", "A shell's centre is the mean energy of the middle 80% of its filled states, over all its element's atoms, and its marks are the means around their 10% and 90% points. Its count includes its share of the bonds, so a formally empty shell has one too.", "What a shell has below the lowest energy that is counted, as in the 2s bands of N, O and F, is left out, so its count can be short.", "Energies are from the valence-band top, and states are counted down to −12 eV. A shell may have gaps between its marks, so its centre is a mean and needn't be a level. Weight in a distant band can pull a mark far out, and the centre too.", "The shares of the highest filled and the lowest empty state are means over any states that are degenerate with them. Those within 0.3 eV can differ, since a flatter band nearby can outweigh that state.", "The rest of the states lies in shells that aren't named, such as most elements' outer s, or in no orbital, as between the atoms. Most metals' empty p shells aren't projected on, so their neighbours' counts and shares take in part of that weight.", "The empty d shell of Ca is projected on for the shares, and not for the counts.", "The d shell of Ca is wide enough to take in part of the neighbours' states, so its weight in the filled states can be too high.", "These states are calculated without spin–orbit coupling, which would split Br 4p.", "The remaining notes are on the crystal's structure and ground state.", "The gap in r²SCAN is typically 20 to 30% too narrow, by our tests."], "structure": {"cell": {"a": 3.659, "c": 19.532}, "sites": [["Ca", "2c", 0, 0, 0.2908], ["Ca", "2d", "1/3", "2/3", 0.0625], ["Ca", "2d", "1/3", "2/3", 0.5843], ["N", "1a", 0, 0, 0], ["N", "2d", "1/3", "2/3", 0.3531], ["H", "1b", 0, 0, 0.5], ["Br", "2d", "1/3", "2/3", 0.8234]], "relaxed_in": "r²SCAN", "starting_structure": "a calculated one, made by putting other elements into a structure from the Materials Project or the Crystallography Open Database and relaxing it with the learned potential PET-OMat"}, "values": {"filled_shells": {"N 2p": {"electrons_per_atom": 4.9, "centre_eV": -0.38, "lower_mark_eV": -1.0, "upper_mark_eV": -0.1}, "H 1s": {"electrons_per_atom": 1.6, "centre_eV": -3.0, "lower_mark_eV": -3.7, "upper_mark_eV": -1.7}, "Br 4p": {"electrons_per_atom": 5.7, "centre_eV": -3.91, "lower_mark_eV": -4.9, "upper_mark_eV": -2.6}}, "shares_within_0.3_eV_of_the_valence_band_top_percent": {"N 2p": 76, "Ca 3d": 20, "the rest": 4}, "shares_within_0.3_eV_of_the_conduction_band_bottom_percent": {"Ca 3d": 68, "N 2p": 5, "the rest": 27}, "shares_of_the_highest_filled_state_percent": {"N 2p": 78, "Ca 3d": 19, "Br 4p": 1, "the rest": 2}, "shares_of_the_lowest_empty_state_percent": {"Ca 3d": 68, "N 2p": 4, "the rest": 28}}, "ground_state": {"method": "r²SCAN", "program": "our DFT code", "energy_above_hull_meV_per_atom": 6, "magnetic_order": "none"}, "run_times": {"this_property": ["Our DFT code, r²SCAN single point with density of states, 2 runs (12 atoms, 192 k-points, 972-point k-mesh for the density of states): 7 to 17 s each on 16 vCPUs.", "Of these, the runs added for the analysis of the shells (methods run: r²SCAN) used 1.9 vCPU-minutes.", "Of these, the runs added for the analysis of the band edges (methods run: r²SCAN) used 4.5 vCPU-minutes.", "A calculation may also rest on runs that weren't added for it."]}}